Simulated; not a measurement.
{"material": "amorphous Y₀.₆Zr₀.₄O₁.₇ on InGaP₂", "family": "amorphous insulators on silicon, germanium and other cubic channels", "design": {"channel": "InGaP2", "host": "Y", "guest": "Zr", "share": 0.4, "nitrogen": 0}, "what": "one periodic stack of amorphous Y₀.₆Zr₀.₄O₁.₇ and InGaP₂(001), with two interfaces", "formula": "Ga24In24Y28Zr19O92P40", "method": "A stack is periodic, with two abrupt interfaces on InGaP₂(001), and has no native oxide, interlayer, hydrogen or fixed charge. Both of the channel's faces end in Ga and In. The insulator has just enough extra anions to take the electrons of the faces' cut bonds. The channel is an unstrained, ordered cell of eight atoms, and not a random alloy. The insulator was melted and quenched between the faces by the learned potential PET-MAD, with every mass set to 25 u, under restraints that keep the channel whole, its back bonds free of anions, the anions apart and the film unpolarised. Then r²SCAN relaxed it for up to about eight steps at one k-point, with the channel's inner planes held, and lined up the two sides by the potentials at their atoms. The insulator's edges are medians over 6 cells of the glass alone, which PET-MAD quenched and r²SCAN relaxed. They are from PBE0 with 1/ε∞ of exact exchange, in one snapshot of PET-MAD's zero-point and 300 K vibrations. The channel's edges are HSE06's at r²SCAN's lattice, with the valence edge raised as spin–orbit coupling raises r²SCAN's. The code is our DFT code, but for the channel's lattice and spin–orbit shift and the glass's ε∞, which are VASP's.", "check_against_measurements": {"summary": "This method failed its check, against internal photoemission from one group on 12 channels and photoemission from seven groups on silicon. Between channels, a change in the insulator's conduction edge over the channel's valence edge was 0.68 eV off (root mean square), where 0.5 was allowed and predicting no change gives 0.70. A change of insulator was 0.69 eV off for electrons, against 0.64, and 0.87 for holes, against 0.92. Without silica, both were about twice as far off as predicting no change. Against internal photoemission, the conduction edges of insulators other than silica lay 0.5 eV too low on silicon, on average, and 0.5 eV too high on germanium. Barriers for holes were 0.7 eV too high on average, and Al₂O₃'s and HfO₂'s on silicon 0.9 to 2.3 eV too high. Nine of the alloy channels weren't compared, SiGe among them. The channel's gap, which the barrier for electrons subtracts, is unchecked, as are the density, the permittivity and the bonds.", "properties": {}}, "caveats": ["The potential feels no long-range field, and it sets where the ions near the interface end up, and so the interface's dipole. Melting eight pairs again in r²SCAN moved their mean barriers by up to 0.7 eV, and the standard errors leave that out.", "A stack has a gap if r²SCAN gives it over 0.3 eV at its one k-point. The others are averaged in, and the mean is unsound if they are the majority.", "By our own rule, a cell is partly crystallised if its cations' strongest Bragg peak is over half a perfect crystal's. Glassy ones have 0.15 to 0.4 of it, and some lie between.", "The hybrid's gaps of these glasses can miss those of real films by about 2 eV either way. Silica's is 9.9 eV against a measured 8.9 (Afanas'ev and Stesmans, 2000)."], "this_stack": {"electron_barrier_ev": 1.747, "hole_barrier_ev": 2.345, "r2scan_gap_at_one_k_point_ev": 2.022}, "mean_of_all_stacks": {"electron_barrier_ev": 1.695, "hole_barrier_ev": 2.395, "percent_with_a_gap": 100.0}, "partly_crystallised": false, "strongest_bragg_peak_of_the_cations": 0.297, "mean_atom_of_the_channel_faces": {"bonds_to_insulator_anions": 2.188, "bonds_to_insulator_cations": 0.0, "bonds_along_the_face": 0.0, "share_with_under_four_bonds": 0.062}, "largest_force_left_ev_angstrom": 0.204, "quench_ps": 13.8, "structure_from_learned_potential": {"lattice_angstrom": [[11.355, 0.0, 0.0], [0.0, 11.355, 0.0], [0.0, 0.0, 31.519]], "sites_fractional": [["Ga", 0.0141, 0.0191, 0.4476], ["In", 0.2473, 0.3019, 0.4675], ["Ga", 0.9832, 0.5271, 0.4549], ["In", 0.2754, 0.7702, 0.4546], ["Ga", 0.4668, 0.006, 0.4416], ["In", 0.7854, 0.2927, 0.452], ["Ga", 0.5014, 0.4876, 0.4389], ["In", 0.6882, 0.7221, 0.4636], ["P", 0.1108, 0.3925, 0.4112], ["P", 0.3658, 0.1525, 0.4066], ["P", 0.1156, 0.8692, 0.409], ["P", 0.3858, 0.6316, 0.4035], ["P", 0.6252, 0.3643, 0.4016], ["P", 0.89, 0.1383, 0.4064], ["P", 0.607, 0.875, 0.4088], ["P", 0.8658, 0.6442, 0.4099], ["Ga", 0.0073, 0.2588, 0.3615], ["In", 0.2492, 0.0034, 0.3621], ["Ga", 0.9958, 0.7485, 0.3624], ["In", 0.2479, 0.5013, 0.3612], ["Ga", 0.4976, 0.2449, 0.3593], ["In", 0.7502, 0.001, 0.3632], ["Ga", 0.5022, 0.7524, 0.3593], ["In", 0.7558, 0.5068, 0.3604], ["P", 0.1144, 0.125, 0.3152], ["P", 0.3856, 0.375, 0.3152], ["P", 0.1144, 0.625, 0.3152], ["P", 0.3856, 0.875, 0.3152], ["P", 0.6144, 0.125, 0.3152], ["P", 0.8856, 0.375, 0.3152], ["P", 0.6144, 0.625, 0.3152], ["P", 0.8856, 0.875, 0.3152], ["Ga", 0.0, 0.0, 0.2702], ["In", 0.25, 0.25, 0.2702], ["Ga", 0.0, 0.5, 0.2702], ["In", 0.25, 0.75, 0.2702], ["Ga", 0.5, 0.0, 0.2702], ["In", 0.75, 0.25, 0.2702], ["Ga", 0.5, 0.5, 0.2702], ["In", 0.75, 0.75, 0.2702], ["P", 0.1144, 0.375, 0.2252], ["P", 0.3856, 0.125, 0.2252], ["P", 0.1144, 0.875, 0.2252], ["P", 0.3856, 0.625, 0.2252], ["P", 0.6144, 0.375, 0.2252], ["P", 0.8856, 0.125, 0.2252], ["P", 0.6144, 0.875, 0.2252], ["P", 0.8856, 0.625, 0.2252], ["Ga", 0.0, 0.25, 0.1801], ["In", 0.25, 0.0, 0.1801], ["Ga", 0.0, 0.75, 0.1801], ["In", 0.25, 0.5, 0.1801], ["Ga", 0.5, 0.25, 0.1801], ["In", 0.75, 0.0, 0.1801], ["Ga", 0.5, 0.75, 0.1801], ["In", 0.75, 0.5, 0.1801], ["P", 0.1144, 0.125, 0.1351], ["P", 0.3856, 0.375, 0.1351], ["P", 0.1144, 0.625, 0.1351], ["P", 0.3856, 0.875, 0.1351], ["P", 0.6144, 0.125, 0.1351], ["P", 0.8856, 0.375, 0.1351], ["P", 0.6144, 0.625, 0.1351], ["P", 0.8856, 0.875, 0.1351], ["Ga", 0.005, 0.0002, 0.0894], ["In", 0.2524, 0.2435, 0.0882], ["Ga", 0.0107, 0.49, 0.0904], ["In", 0.2497, 0.7487, 0.0863], ["Ga", 0.5003, 0.0002, 0.0903], ["In", 0.7504, 0.2563, 0.0887], ["Ga", 0.5009, 0.5003, 0.0901], ["In", 0.7463, 0.7543, 0.0915], ["P", 0.129, 0.371, 0.04], ["P", 0.3894, 0.1161, 0.041], ["P", 0.1262, 0.8903, 0.0396], ["P", 0.3902, 0.6139, 0.0422], ["P", 0.6211, 0.3902, 0.042], ["P", 0.8984, 0.1368, 0.0463], ["P", 0.6165, 0.8828, 0.0446], ["P", 0.8867, 0.6178, 0.0505], ["Ga", 0.0221, 0.2386, 0.9939], ["In", 0.326, 0.9846, 0.9784], ["Ga", 0.9757, 0.7705, 0.0167], ["In", 0.289, 0.4636, 0.9916], ["Ga", 0.5127, 0.2488, 0.0021], ["In", 0.744, 0.0291, 0.0055], ["Ga", 0.5067, 0.7475, 0.0011], ["In", 0.7361, 0.548, 0.9985], ["O", 0.2017, 0.5511, 0.9449], ["O", 0.527, 0.9669, 0.7826], ["Y", 0.715, 0.6501, 0.687], ["Y", 0.7026, 0.6497, 0.8047], ["O", 0.7586, 0.7544, 0.7484], ["Y", 0.6233, 0.2704, 0.822], ["Zr", 0.8122, 0.0679, 0.5262], ["O", 0.9411, 0.1881, 0.5367], ["O", 0.6289, 0.1584, 0.977], ["Zr", 0.2581, 0.8374, 0.5895], ["Zr", 0.4698, 0.7294, 0.6429], ["Zr", 0.423, 0.1174, 0.7734], ["O", 0.9758, 0.6832, 0.7799], ["Y", 0.9772, 0.7955, 0.5312], ["O", 0.1494, 0.8707, 0.6369], ["Zr", 0.1782, 0.557, 0.5421], ["Y", 0.7207, 0.1343, 0.9141], ["O", 0.7555, 0.4769, 0.6517], ["O", 0.9926, 0.3359, 0.9469], ["O", 0.0854, 0.4098, 0.5945], ["O", 0.0822, 0.0535, 0.8666], ["O", 0.1342, 0.1019, 0.4744], ["O", 0.2629, 0.2179, 0.7694], ["O", 0.8568, 0.7947, 0.6768], ["O", 0.3614, 0.9235, 0.4788], ["O", 0.5949, 0.5685, 0.4764], ["Zr", 0.2749, 0.0181, 0.8769], ["O", 0.902, 0.0505, 0.6529], ["O", 0.5917, 0.2854, 0.6686], ["O", 0.0754, 0.778, 0.7098], ["Y", 0.2509, 0.8719, 0.6969], ["Zr", 0.0585, 0.2223, 0.8974], ["O", 0.6359, 0.6867, 0.9727], ["O", 0.6101, 0.4681, 0.8295], ["O", 0.9017, 0.9926, 0.5748], ["O", 0.7972, 0.7143, 0.5171], ["O", 0.8982, 0.8172, 0.9702], ["Y", 0.1169, 0.6053, 0.7411], ["Y", 0.6861, 0.3581, 0.7245], ["O", 0.5183, 0.2828, 0.5854], ["O", 0.5543, 0.7604, 0.7022], ["O", 0.6127, 0.526, 0.5712], ["O", 0.288, 0.655, 0.5054], ["O", 0.6036, 0.2953, 0.8959], ["O", 0.6955, 0.0945, 0.8425], ["O", 0.8287, 0.5462, 0.9419], ["Y", 0.0219, 0.7755, 0.8415], ["O", 0.1336, 0.6904, 0.5821], ["O", 0.0995, 0.4407, 0.777], ["O", 0.2429, 0.2078, 0.8744], ["O", 0.3849, 0.0918, 0.9245], ["O", 0.4213, 0.3977, 0.48], ["Y", 0.2492, 0.728, 0.9175], ["O", 0.2767, 0.7473, 0.7618], ["O", 0.5402, 0.0648, 0.4914], ["O", 0.6347, 0.9984, 0.6665], ["O", 0.3658, 0.9772, 0.5636], ["Y", 0.8805, 0.0413, 0.8283], ["Zr", 0.9218, 0.8279, 0.7407], ["O", 0.8259, 0.991, 0.7443], ["O", 0.6694, 0.988, 0.5611], ["O", 0.0199, 0.5456, 0.6787], ["O", 0.0615, 0.6955, 0.902], ["O", 0.7173, 0.8373, 0.8293], ["O", 0.4527, 0.1739, 0.839], ["O", 0.3733, 0.411, 0.8694], ["Zr", 0.5955, 0.9457, 0.8474], ["O", 0.3503, 0.6722, 0.8626], ["O", 0.9055, 0.956, 0.4882], ["O", 0.549, 0.2351, 0.7591], ["O", 0.3811, 0.886, 0.643], ["O", 0.0815, 0.3781, 0.8647], ["Zr", 0.5933, 0.418, 0.6247], ["Zr", 0.9424, 0.3975, 0.6514], ["Zr", 0.349, 0.8083, 0.8161], ["O", 0.8772, 0.508, 0.5744], ["O", 0.3254, 0.2101, 0.522], ["Y", 0.0223, 0.7213, 0.6432], ["O", 0.2093, 0.9255, 0.93], ["Zr", 0.5157, 0.9313, 0.5327], ["O", 0.5175, 0.5457, 0.6594], ["O", 0.6524, 0.6504, 0.8778], ["O", 0.3613, 0.4967, 0.7862], ["O", 0.0432, 0.6214, 0.499], ["Y", 0.5218, 0.2544, 0.5179], ["O", 0.1325, 0.3872, 0.517], ["O", 0.2022, 0.8387, 0.8521], ["O", 0.6589, 0.7334, 0.6211], ["O", 0.4261, 0.9077, 0.8659], ["O", 0.0562, 0.241, 0.6621], ["O", 0.8863, 0.2842, 0.6039], ["O", 0.1524, 0.1316, 0.5778], ["Y", 0.131, 0.0613, 0.7874], ["O", 0.3998, 0.7239, 0.5831], ["O", 0.8519, 0.0557, 0.9527], ["Y", 0.0066, 0.9522, 0.9345], ["Zr", 0.4526, 0.5462, 0.8376], ["O", 0.8673, 0.3179, 0.702], ["Y", 0.9321, 0.1375, 0.7131], ["O", 0.3261, 0.4814, 0.5645], ["Y", 0.2603, 0.306, 0.5841], ["O", 0.3287, 0.6838, 0.6826], ["O", 0.3282, 0.235, 0.6433], ["Y", 0.4466, 0.6166, 0.7346], ["O", 0.9812, 0.1779, 0.787], ["Y", 0.2388, 0.3615, 0.8174], ["Y", 0.716, 0.479, 0.8912], ["O", 0.7719, 0.3245, 0.7851], ["Y", 0.9414, 0.369, 0.8101], ["O", 0.3013, 0.9968, 0.8064], ["Y", 0.4938, 0.1296, 0.6504], ["O", 0.6524, 0.9462, 0.9092], ["O", 0.6397, 0.5419, 0.7407], ["O", 0.9031, 0.8873, 0.8799], ["O", 0.1509, 0.8953, 0.5387], ["O", 0.556, 0.774, 0.5143], ["Y", 0.014, 0.5133, 0.9148], ["O", 0.1218, 0.0461, 0.7187], ["O", 0.001, 0.9174, 0.7928], ["Zr", 0.2258, 0.0539, 0.5253], ["O", 0.409, 0.3299, 0.9639], ["Zr", 0.9606, 0.3679, 0.5465], ["Zr", 0.9856, 0.1341, 0.6054], ["Zr", 0.4184, 0.2575, 0.8998], ["Y", 0.7757, 0.916, 0.6248], ["Y", 0.4635, 0.5957, 0.5309], ["O", 0.8894, 0.7563, 0.5925], ["O", 0.3884, 0.8122, 0.9687], ["O", 0.8904, 0.2038, 0.8738], ["Y", 0.2246, 0.2011, 0.6976], ["O", 0.8938, 0.4124, 0.4844], ["O", 0.869, 0.5117, 0.8532], ["O", 0.5035, 0.6954, 0.7986], ["O", 0.7162, 0.2184, 0.5074], ["Zr", 0.7594, 0.6358, 0.5723], ["Y", 0.6461, 0.919, 0.7297], ["O", 0.3819, 0.0743, 0.7103], ["O", 0.0916, 0.1327, 0.9555], ["Y", 0.7503, 0.7816, 0.9168]]}, "structure_after_r2scan": {"lattice_angstrom": [[11.355, 0.0, 0.0], [0.0, 11.355, 0.0], [0.0, 0.0, 31.519]], "sites_fractional": [["Ga", 0.0087, 0.0213, 0.449], ["In", 0.2359, 0.3023, 0.4701], ["Ga", 0.9739, 0.5207, 0.4535], ["In", 0.2679, 0.7573, 0.4517], ["Ga", 0.4647, 0.9957, 0.4436], ["In", 0.7748, 0.2858, 0.4512], ["Ga", 0.4948, 0.4805, 0.4389], ["In", 0.684, 0.7191, 0.4594], ["P", 0.1071, 0.3893, 0.4108], ["P", 0.3643, 0.1462, 0.4085], ["P", 0.1104, 0.8688, 0.4097], ["P", 0.3832, 0.6252, 0.4015], ["P", 0.6199, 0.3618, 0.4004], ["P", 0.8877, 0.1379, 0.4055], ["P", 0.6062, 0.8749, 0.4076], ["P", 0.8623, 0.6415, 0.408], ["Ga", 0.0059, 0.2576, 0.3613], ["In", 0.247, 0.0007, 0.363], ["Ga", 0.9939, 0.7471, 0.3622], ["In", 0.2441, 0.4966, 0.3605], ["Ga", 0.4932, 0.2402, 0.3597], ["In", 0.7506, 0.0003, 0.3629], ["Ga", 0.5004, 0.7503, 0.3592], ["In", 0.7527, 0.5031, 0.36], ["P", 0.1144, 0.125, 0.3152], ["P", 0.3856, 0.375, 0.3152], ["P", 0.1144, 0.625, 0.3152], ["P", 0.3856, 0.875, 0.3152], ["P", 0.6144, 0.125, 0.3152], ["P", 0.8856, 0.375, 0.3152], ["P", 0.6144, 0.625, 0.3152], ["P", 0.8856, 0.875, 0.3152], ["Ga", 0.0, 0.0, 0.2702], ["In", 0.25, 0.25, 0.2702], ["Ga", 0.0, 0.5, 0.2702], ["In", 0.25, 0.75, 0.2702], ["Ga", 0.5, 0.0, 0.2702], ["In", 0.75, 0.25, 0.2702], ["Ga", 0.5, 0.5, 0.2702], ["In", 0.75, 0.75, 0.2702], ["P", 0.1144, 0.375, 0.2252], ["P", 0.3856, 0.125, 0.2252], ["P", 0.1144, 0.875, 0.2252], ["P", 0.3856, 0.625, 0.2252], ["P", 0.6144, 0.375, 0.2252], ["P", 0.8856, 0.125, 0.2252], ["P", 0.6144, 0.875, 0.2252], ["P", 0.8856, 0.625, 0.2252], ["Ga", 0.0, 0.25, 0.1801], ["In", 0.25, 0.0, 0.1801], ["Ga", 0.0, 0.75, 0.1801], ["In", 0.25, 0.5, 0.1801], ["Ga", 0.5, 0.25, 0.1801], ["In", 0.75, 0.0, 0.1801], ["Ga", 0.5, 0.75, 0.1801], ["In", 0.75, 0.5, 0.1801], ["P", 0.1144, 0.125, 0.1351], ["P", 0.3856, 0.375, 0.1351], ["P", 0.1144, 0.625, 0.1351], ["P", 0.3856, 0.875, 0.1351], ["P", 0.6144, 0.125, 0.1351], ["P", 0.8856, 0.375, 0.1351], ["P", 0.6144, 0.625, 0.1351], ["P", 0.8856, 0.875, 0.1351], ["Ga", 0.0046, 0.0, 0.0892], ["In", 0.2531, 0.2431, 0.0884], ["Ga", 0.0081, 0.4909, 0.0905], ["In", 0.2505, 0.7481, 0.0869], ["Ga", 0.4967, 0.0002, 0.0902], ["In", 0.7496, 0.2564, 0.0888], ["Ga", 0.4995, 0.4999, 0.0905], ["In", 0.7467, 0.7542, 0.0913], ["P", 0.1224, 0.3672, 0.041], ["P", 0.3821, 0.1115, 0.0407], ["P", 0.1277, 0.8881, 0.0401], ["P", 0.3858, 0.6106, 0.0425], ["P", 0.6156, 0.3881, 0.0427], ["P", 0.8937, 0.1332, 0.0452], ["P", 0.6071, 0.8746, 0.045], ["P", 0.8857, 0.6189, 0.0499], ["Ga", 0.0211, 0.2322, 0.9942], ["In", 0.3002, 0.9748, 0.9791], ["Ga", 0.983, 0.7644, 0.0138], ["In", 0.2759, 0.4649, 0.9927], ["Ga", 0.5039, 0.2471, 0.0031], ["In", 0.7283, 0.0288, 0.0091], ["Ga", 0.4964, 0.7425, 0.9989], ["In", 0.7289, 0.5462, 0.9999], ["O", 0.1935, 0.5437, 0.9436], ["O", 0.4873, 0.9613, 0.778], ["Y", 0.6897, 0.6499, 0.6849], ["Y", 0.6668, 0.6744, 0.8037], ["O", 0.7382, 0.7487, 0.7449], ["Y", 0.5818, 0.2833, 0.8264], ["Zr", 0.7922, 0.0633, 0.5263], ["O", 0.9086, 0.1964, 0.5405], ["O", 0.6245, 0.161, 0.9788], ["Zr", 0.2361, 0.8404, 0.588], ["Zr", 0.4496, 0.7326, 0.6392], ["Zr", 0.3931, 0.1119, 0.7714], ["O", 0.9537, 0.673, 0.7769], ["Y", 0.9665, 0.7914, 0.5304], ["O", 0.1231, 0.8709, 0.6348], ["Zr", 0.1607, 0.5553, 0.5407], ["Y", 0.7061, 0.1309, 0.9141], ["O", 0.738, 0.4715, 0.6565], ["O", 0.9999, 0.3249, 0.9461], ["O", 0.061, 0.4316, 0.5916], ["O", 0.0855, 0.0458, 0.8649], ["O", 0.128, 0.1073, 0.4754], ["O", 0.2314, 0.2074, 0.7696], ["O", 0.8365, 0.7934, 0.674], ["O", 0.3848, 0.8818, 0.4773], ["O", 0.5828, 0.5727, 0.4746], ["Zr", 0.2667, 0.0162, 0.8759], ["O", 0.8645, 0.0657, 0.6527], ["O", 0.5662, 0.2905, 0.6717], ["O", 0.0547, 0.7719, 0.7073], ["Y", 0.2269, 0.8704, 0.6947], ["Zr", 0.05, 0.212, 0.8965], ["O", 0.6265, 0.6806, 0.9695], ["O", 0.5878, 0.4969, 0.8339], ["O", 0.8813, 0.9969, 0.5762], ["O", 0.7972, 0.7232, 0.5097], ["O", 0.9176, 0.7978, 0.9643], ["Y", 0.0994, 0.6002, 0.7395], ["Y", 0.6557, 0.3611, 0.7282], ["O", 0.517, 0.2736, 0.5884], ["O", 0.5293, 0.7636, 0.6995], ["O", 0.5904, 0.5267, 0.5726], ["O", 0.2752, 0.6436, 0.5025], ["O", 0.5801, 0.2918, 0.8985], ["O", 0.6735, 0.1151, 0.8418], ["O", 0.8192, 0.5129, 0.9456], ["Y", 0.9927, 0.759, 0.8397], ["O", 0.1126, 0.6956, 0.5785], ["O", 0.0722, 0.4313, 0.7721], ["O", 0.2339, 0.2073, 0.8781], ["O", 0.3709, 0.085, 0.9272], ["O", 0.4165, 0.3923, 0.4811], ["Y", 0.2288, 0.7188, 0.9137], ["O", 0.2596, 0.7518, 0.7557], ["O", 0.5191, 0.0535, 0.4958], ["O", 0.6097, 0.0007, 0.6675], ["O", 0.3426, 0.9813, 0.5613], ["Y", 0.8377, 0.0212, 0.8244], ["Zr", 0.902, 0.8207, 0.7381], ["O", 0.8068, 0.9848, 0.7414], ["O", 0.6487, 0.9816, 0.5609], ["O", 0.9978, 0.5454, 0.6789], ["O", 0.0485, 0.6721, 0.896], ["O", 0.6831, 0.8803, 0.8139], ["O", 0.4378, 0.1314, 0.8429], ["O", 0.3783, 0.3784, 0.8544], ["Zr", 0.5571, 0.9731, 0.8443], ["O", 0.3292, 0.6544, 0.86], ["O", 0.8982, 0.9626, 0.4887], ["O", 0.508, 0.2447, 0.7633], ["O", 0.3564, 0.887, 0.6403], ["O", 0.0604, 0.3581, 0.8591], ["Zr", 0.5814, 0.4181, 0.6252], ["Zr", 0.9157, 0.3955, 0.6598], ["Zr", 0.323, 0.8066, 0.8125], ["O", 0.8326, 0.5179, 0.5634], ["O", 0.3068, 0.2169, 0.5271], ["Y", 0.9986, 0.7184, 0.6404], ["O", 0.1937, 0.9153, 0.927], ["Zr", 0.495, 0.9091, 0.5349], ["O", 0.502, 0.5504, 0.6577], ["O", 0.709, 0.6826, 0.8729], ["O", 0.3185, 0.5, 0.7771], ["O", 0.0308, 0.6167, 0.4974], ["Y", 0.5065, 0.242, 0.5208], ["O", 0.1192, 0.3867, 0.5173], ["O", 0.1759, 0.8193, 0.8468], ["O", 0.6343, 0.7401, 0.6196], ["O", 0.4029, 0.8922, 0.8642], ["O", 0.0301, 0.2452, 0.6637], ["O", 0.8639, 0.3037, 0.6066], ["O", 0.1235, 0.1427, 0.5818], ["Y", 0.1003, 0.0492, 0.7891], ["O", 0.3882, 0.741, 0.5767], ["O", 0.8091, 0.0004, 0.9518], ["Y", 0.9921, 0.9544, 0.9285], ["Zr", 0.4178, 0.5383, 0.8284], ["O", 0.8459, 0.319, 0.7114], ["Y", 0.909, 0.1327, 0.7145], ["O", 0.3098, 0.4847, 0.5662], ["Y", 0.2314, 0.3178, 0.5869], ["O", 0.3044, 0.6815, 0.6755], ["O", 0.3046, 0.2411, 0.644], ["Y", 0.4202, 0.6185, 0.7286], ["O", 0.9479, 0.1673, 0.7888], ["Y", 0.2101, 0.3545, 0.8128], ["Y", 0.7022, 0.5015, 0.8918], ["O", 0.732, 0.3329, 0.7905], ["Y", 0.9137, 0.3623, 0.8052], ["O", 0.2748, 0.9918, 0.8055], ["Y", 0.4753, 0.1368, 0.6493], ["O", 0.6243, 0.9543, 0.9026], ["O", 0.607, 0.544, 0.7399], ["O", 0.8834, 0.8837, 0.8761], ["O", 0.1343, 0.9022, 0.537], ["O", 0.5752, 0.7531, 0.5263], ["Y", 0.9945, 0.4972, 0.9128], ["O", 0.0938, 0.0417, 0.7184], ["O", 0.9742, 0.9054, 0.7917], ["Zr", 0.1998, 0.0677, 0.5316], ["O", 0.3948, 0.3268, 0.9649], ["Zr", 0.9319, 0.3821, 0.5479], ["Zr", 0.9526, 0.1453, 0.606], ["Zr", 0.4001, 0.2511, 0.9044], ["Y", 0.7508, 0.9196, 0.625], ["Y", 0.4488, 0.5881, 0.5297], ["O", 0.8629, 0.7564, 0.5893], ["O", 0.3744, 0.8056, 0.9683], ["O", 0.8853, 0.1529, 0.8841], ["Y", 0.1996, 0.1961, 0.6975], ["O", 0.8844, 0.4057, 0.4819], ["O", 0.8594, 0.4772, 0.859], ["O", 0.4741, 0.6948, 0.7953], ["O", 0.6964, 0.2088, 0.5038], ["Zr", 0.723, 0.6581, 0.5641], ["Y", 0.6238, 0.916, 0.7308], ["O", 0.3548, 0.0747, 0.7089], ["O", 0.0776, 0.117, 0.9566], ["Y", 0.7426, 0.8116, 0.9225]]}, "definitions": "The barrier for holes is the channel's valence edge less the insulator's, and that for electrons is the insulator's conduction edge less the channel's. By our own rule, the glass's valence edge passes over one filled level for every 20 anions, which in oxides usually puts it 0.2 to 0.7 eV under the highest, and with nitrogen can put it further. Its conduction edge passes over up to as many empty levels that are spread over fewer than ten atoms.", "run_times": ["r²SCAN and HSE06 on the channel's crystal in our DFT code (8 atoms): 85 s on 16 vCPUs (Intel Xeon).", "melt, quench and vibrations of the glass with PET-MAD, 6 runs (100 atoms): 1,414 to 1,990 s each on 4 vCPUs (AMD EPYC).", "r²SCAN relaxation of the glass in our DFT code, 6 runs (100 atoms): 198 to 527 s each on 16 vCPUs (AMD EPYC, Intel Xeon).", "levels of the glass in our DFT code, once with HSE06 and twice with dielectric-dependent PBE0, 6 runs (100 atoms): 188 to 588 s each on 16 vCPUs (AMD EPYC, Intel Xeon).", "melt and quench of the insulator on the channel with PET-MAD, 10 runs (227 atoms): 833 to 1,449 s each on 16 vCPUs (AMD EPYC).", "r²SCAN relaxation of the stack in our DFT code, 10 runs (227 atoms): 212 to 388 s each on 16 vCPUs (AMD EPYC, Intel Xeon)."]}